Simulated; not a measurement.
{"formula": "TlPdTe", "space_group": "C2/m", "property": "relaxed structure and formation energy", "method": {"name": "r²SCAN+rVV10", "program": "our DFT code", "known_error": "On layered crystals in our tests, it missed measured formation enthalpies by 0.08 eV per atom and volumes by 1.9% on average. Its competing phases and elements may have used any of our builds. Put on one zero, their energies agreed within 0.13 meV per atom in nine of ten, but about one magnetic run in fifty ended in another state."}, "notes": ["A learned potential took the relaxation's first steps, and DFT finished it. No distortion of lower symmetry was looked for, except any that an order of spins or orbitals brings, so the crystal may be unstable against one.", "The values with spin–orbit coupling rest on a further run, with no atom moved. All the others leave it out. In our tests on six compounds, our DFT code and VASP differed by 0.01 eV per atom on average in the coupling's effect on the formation energy.", "The hull is built from a list of measured and predicted phases of these elements, in the same method. Most of those were relaxed by a learned potential and then loosely by DFT, which in a few left the potential's cell as it was.", "In our tests the cohesive energies of 22 transition metals missed by 0.4 eV per atom on average, and a compound carries its elements' errors in proportion.", "Without spin–orbit coupling, which lowers free atoms of Tl, Pb, Bi and Po, the cohesive energy is too high.", "The states at the Fermi level are averaged over about 0.1 eV.", "A label such as Pd1 counts that element's sites, in the structure's order."], "structure": {"cell": {"a": 12.565, "b": 4.007, "c": 6.404, "beta": 95.55}, "sites": [["Tl", "4i", 0.1453, 0, 0.3789], ["Pd", "2a", 0, 0, 0], ["Pd", "2d", 0, 0.5, 0.5], ["Te", "4i", 0.3859, 0, 0.1353]], "relaxed_in": "r²SCAN+rVV10", "before_relaxation": {"source": "a calculated one from the Alexandria database", "space_group": "C2/m", "cell": {"a": 12.696, "b": 4.104, "c": 6.579, "beta": 91.45}, "sites": [["Tl", "4i", 0.1447, 0, 0.3603], ["Pd", "2a", 0, 0, 0], ["Pd", "2d", 0, 0.5, 0.5], ["Te", "4i", 0.3915, 0, 0.1534]]}}, "values": {"formation_energy_eV_per_atom": -0.331, "energy_above_hull_meV_per_atom": 30, "cohesive_energy_eV_per_atom": 3.43, "band_gap_eV": 0.0, "states_at_fermi_level_per_eV_per_atom": 0.27, "unenhanced_sommerfeld_coefficient_mJ_per_K2_per_mol_of_atoms": 0.64, "density_g_per_cm3": 9.07, "volume_Å3_per_atom": 26.74, "magnetic_order": "none", "formation_energy_with_spin_orbit_eV_per_atom": -0.306, "band_gap_with_spin_orbit_eV": 0.0, "states_at_fermi_level_with_spin_orbit_per_eV_per_atom": 0.31, "dimensions_of_bonding": 2, "is_polar": false, "nearest_neighbours_Å": {"Pd–Te": 2.62, "Tl–Pd": 2.87}, "neighbours": {"Tl": "3 Pd (2 at 2.87 and 1 at 2.89 Å), 1 Te at 3.53 Å and 2 Tl at 3.54 Å [4 more Te at 3.75 to 3.84 Å]", "Pd1": "4 Te at 2.66 Å and 2 Tl at 2.89 Å", "Pd2": "2 Te at 2.62 Å and 4 Tl at 2.87 Å", "Te": "3 Pd (1 at 2.62 and 2 at 2.66 Å) and 1 Tl at 3.53 Å [TePd₃ trigonal pyramid]"}, "shortest_distances_of_other_pairs_Å": {"Pd–Pd": 3.78}, "lowest_mixture_of_other_formulas": [{"formula": "Pd3Te2", "space_group": "R32", "share_of_atoms": 0.463, "formation_energy_eV_per_atom": -0.389, "structure_is_from": "OQMD"}, {"formula": "Tl2Te", "space_group": "C2/c", "share_of_atoms": 0.444, "formation_energy_eV_per_atom": -0.342, "structure_is_from": "the Materials Project"}, {"formula": "Pd3Tl2", "space_group": "P6_3/mmc", "share_of_atoms": 0.093, "formation_energy_eV_per_atom": -0.274, "structure_is_by_analogy": true}], "energy_above_that_mixture_meV_per_atom": 27}, "notes_on_the_results": {"notes": ["Through its 4 Te, Pd1 shares edges with 2 Pd, and corners with 4 Pd (Pd–Te–Pd 91°). Through its 2 Te, Pd2 shares corners with 4 Pd (Pd–Te–Pd 91°). That count leaves out Tl.", "The strongest bonds, judged by their lengths, form layers, and the shortest contact between those is Tl–Te at 3.53 Å.", "The formation energy is relative to hcp Tl, fcc Pd (ferromagnetic in r²SCAN+rVV10, unlike the real metal; the moments lower that metal by about 10 meV per Pd atom) and trigonal Te.", "The crystal lies 30 meV per atom above another structure of this formula, one from Alexandria in space group C2/m too, with much the same sites but 4% smaller in volume. That structure has a formation energy of −0.361 eV per atom and 25.8 Å³ per atom, and is listed with 6 atoms in its primitive cell. On its own mesh of k-points, that structure's gap is zero in r²SCAN+rVV10.", "No lower state came from starting with parallel spins.", "Its electrons could fill whole bands, but these overlap the next by at least 0.70 eV."]}, "run_times": {"relaxation_and_ground_state": ["The learned potential PET-MAD, first guess at the structure, which DFT may not use (6 atoms): 10 s on 4 vCPUs (AMD EPYC).", "Our DFT code, r²SCAN+rVV10 single point, 4 runs (6 atoms): from 9 s (192 k-points, light settings) to 43 s (192 k-points, spin-polarised, light settings) on 4 vCPUs, summing to 75 s.", "Our DFT code, r²SCAN+rVV10 relaxation, 2 runs (6 atoms): 37 s (216 k-points, 8 steps) and 2.0 min (576 k-points, 9 steps) on 4 vCPUs (Intel Xeon 6975P-C).", "Our DFT code, r²SCAN+rVV10 single point with band energies, 2 runs (6 atoms, 288 k-points): 7 s (bands at 348 k-points) and 33 s (bands at 1,334 k-points) on 16 vCPUs.", "Our DFT code, r²SCAN+rVV10 single point with band energies, 2 runs (6 atoms, 288 k-points): 17 s (bands at 35 k-points) and 18 s (bands at 25 k-points) on 4 vCPUs (Intel Xeon 6975P-C).", "Our DFT code, r²SCAN+rVV10 single point with density of states (6 atoms, 128 k-points, 1,024-point k-mesh for the density of states): 17 s on 4 vCPUs (Intel Xeon 6975P-C).", "Our DFT code, r²SCAN+rVV10+SOC single point with density of states (6 atoms, 128 k-points, 1,024-point k-mesh for the density of states): 77 s on 16 vCPUs (Intel Xeon).", "Together these used 51 vCPU-minutes."]}}